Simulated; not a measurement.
{"formula": "C22H24CuN6O10", "space_group": "P-1", "property": "orbital make-up of the electronic states", "method": {"name": "r²SCAN+rVV10, with Löwdin's projections of the states", "program": "our DFT code", "known_error": "In our tests on 61 crystals, our DFT code and VASP agreed within 0.05 eV on a centre and 1 point on a share nine times in ten, but another choice of orbitals often changes a share by 10 to 60% of itself, and typically moves a centre by 0.1 eV, or by 0.3 for an early metal's d and 0.7 for a metal's p."}, "notes": ["Our DFT code projects the states on free atoms' orbitals, made orthogonal by Löwdin's method, and our own script averages over energy, so counts and shares are approximate.", "A shell's centre is the mean energy of the middle 80% of its filled states, over all its element's atoms, and its marks are the means around their 10% and 90% points. Its count includes its share of the bonds, so a formally empty shell has one too.", "Energies are from the valence-band top, and states are counted down to −12 eV. A shell may have gaps between its marks, so its centre is a mean and needn't be a level. Weight in a distant band can pull a mark far out, and the centre too.", "The shares of the highest filled and the lowest empty state are means over any states that are degenerate with them. Those within 0.3 eV can differ, since a flatter band nearby can outweigh that state.", "The rest of the states lies in shells that aren't named, such as most elements' outer s, or in no orbital, as between the atoms. Most metals' empty p shells aren't projected on, so their neighbours' counts and shares take in part of that weight.", "The remaining notes are on the crystal's structure and ground state.", "r²SCAN binds monovalent Cu in oxides too weakly against divalent Cu and the metal, by about 0.1 eV for each Cu atom in our test against measurement. So it makes Cu₂O unstable against CuO and Cu, though the real one is stable.", "Without a U, the gap in r²SCAN+rVV10 of a compound with moments on an open d shell can be several times too narrow.", "r²SCAN+rVV10 can choose the wrong magnetic order, or give one to a crystal that really has none."], "caution": "Some of these results are doubtful; see the notes after them.", "structure": {"cell": {"a": 6.942, "b": 8.11, "c": 10.797, "alpha": 90.95, "beta": 94.06, "gamma": 103.02}, "sites": [["N", "2i", 0.0167, 0.3498, 0.2904], ["N", "2i", 0.1834, 0.8667, 0.0694], ["N", "2i", 0.206, 0.5667, 0.3874], ["H", "2i", 0.0364, 0.7723, 0.7483], ["H", "2i", 0.027, 0.634, 1.0034], ["H", "2i", 0.0779, 0.8285, 0.4803], ["H", "2i", 0.0395, 0.8702, 0.3214], ["H", "2i", 0.162, 0.2295, 0.5962], ["H", "2i", 0.2454, 0.5554, 0.7389], ["H", "2i", 0.3133, 0.3417, 0.3571], ["H", "2i", 0.3007, 0.4874, 0.0739], ["H", "2i", 0.3289, 0.6467, 0.4362], ["H", "2i", 0.4302, 0.1318, 0.5438], ["H", "2i", 0.3918, 0.3375, 0.8178], ["H", "2i", 0.4526, 0.8416, 0.5741], ["Cu", "1a", 0, 0, 0], ["C", "2i", -0.0055, 0.7785, 0.393], ["C", "2i", 0.0275, 0.6097, 0.3591], ["C", "2i", 0.0927, 0.5291, 0.7021], ["C", "2i", 0.1651, 0.7009, 0.0517], ["C", "2i", 0.1968, 0.4097, 0.345], ["C", "2i", 0.3164, 0.6224, 0.0902], ["C", "2i", 0.3126, 0.0033, 0.7552], ["C", "2i", 0.3493, 0.9631, 0.1269], ["C", "2i", 0.3553, 0.1505, 0.1293], ["C", "2i", 0.4873, 0.7202, 0.1515], ["C", "2i", 0.5048, 0.8933, 0.1728], ["O", "2i", 0.158, 0.9594, 0.811], ["O", "2i", 0.2061, 0.1911, 0.0707], ["O", "2i", 0.3245, 0.9767, 0.6412], ["O", "2i", 0.4879, 0.2194, 0.4865], ["O", "2i", 0.4981, 0.2508, 0.183]], "relaxed_in": "r²SCAN+rVV10", "starting_structure": "a measured one from the Crystallography Open Database"}, "values": {"filled_shells": {"N 2p": {"electrons_per_atom": 3.5, "centre_eV": -6.17, "lower_mark_eV": -11.0, "upper_mark_eV": -2.7}, "H 1s": {"electrons_per_atom": 0.6, "centre_eV": -6.78, "lower_mark_eV": -10.6, "upper_mark_eV": -4.2}, "Cu 3d": {"electrons_per_atom": 9.2, "centre_eV": -1.99, "lower_mark_eV": -4.5, "upper_mark_eV": -0.5}, "C 2p": {"electrons_per_atom": 2.5, "centre_eV": -5.69, "lower_mark_eV": -9.9, "upper_mark_eV": -1.7}, "O 2p": {"electrons_per_atom": 4.8, "centre_eV": -3.81, "lower_mark_eV": -7.9, "upper_mark_eV": -1.3}}, "shares_within_0.3_eV_of_the_valence_band_top_percent": {"Cu 3d": 46, "O 2p": 34, "N 2p": 10, "C 2p": 3, "H 1s": 1, "the rest": 7}, "shares_within_0.3_eV_of_the_conduction_band_bottom_percent": {"Cu 3d": 60, "O 2p": 18, "N 2p": 11, "C 2p": 3, "H 1s": 1, "the rest": 8}, "shares_of_the_highest_filled_state_percent": {"O 2p": 38, "Cu 3d": 31, "N 2p": 18, "C 2p": 5, "H 1s": 1, "the rest": 8}, "shares_of_the_lowest_empty_state_percent": {"Cu 3d": 60, "O 2p": 18, "N 2p": 10, "C 2p": 3, "H 1s": 1, "the rest": 8}, "other_spins_edge_below_the_valence_band_top_eV": 0.13, "other_spins_edge_above_the_conduction_band_bottom_eV": 0.58, "top_and_bottom_have_opposite_spins": true}, "ground_state": {"method": "r²SCAN+rVV10", "program": "our DFT code", "energy_above_hull_meV_per_atom": 180, "magnetic_order": "ferromagnetic", "kind_of_order_is_decided_in_this_method": false}, "notes_on_the_results": {"notes": ["What a shell has below the lowest energy that is counted, as in the 2s bands of N, O and F, is left out, so its count can be short. That limit may run through a band here, so the marks and centres of N 2p and H 1s may depend on it.", "The remaining notes are on the crystal's structure and ground state.", "The magnetic order is undecided, since the lowest states are too close to rank with confidence."]}, "run_times": {"this_property": ["Our DFT code, r²SCAN+rVV10 single point with density of states (63 atoms, 48 k-points, 378-point k-mesh for the density of states, spin-polarised): 5.6 min on 16 vCPUs (AMD EPYC)."]}}